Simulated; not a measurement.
{"material": "amorphous Sb₄₉Se₅₁", "family": "selector and phase-change alloys", "design": {"base": "Se", "second": "Sb", "second_percent": 49, "third": null, "third_percent": 0, "fourth": null, "fourth_percent": 0}, "nominal_atomic_percent": {"Sb": 49.0, "Se": 51.0}, "method": "One cell of this glass, which learned potentials quenched from the melt and DFT then relaxed. One cell's values scatter about the glass's. The melts were cooled under a load, which was chosen to bring six trial glasses near their measured densities. So fast a quench leaves more disorder than a real glass has, and the composition may really crystallise or unmix. VASP then calculated the cells in r²SCAN+rVV10 at one k-point, without spin. A cell counts as relaxed if no force is over 0.15 eV/Å. A learned potential proposes how the ions follow a strain or a field, and directions in which it slides are pinned. That can leave one cell's modulus a fifth too high. The moduli are Voigt's averages, an upper bound. Neighbours are counted within 0.4 Å of the sum of their covalent radii but not across four-membered rings, and their means are over the atoms. The mean bond length averages each kind of bond's median. The formation energy is from the elements' crystals and molecules, whose runs had their own cutoff and k-meshes, with no correction. The electrons' responses are plain r²SCAN's. The spectrum is of independent electrons on a finer mesh, with the empty bands raised by HSE06's shift. Tauc's line is fitted where α is 100,000 to 400,000 per cm. The index is at 1550 nm, from that spectrum alone. The index leaves out the defects' absorption, below the Tauc gap or under 0.25 eV in r²SCAN. A nearly gapless cell's index can be a fifth from the others'.", "check_against_measurements": {"summary": "Against measurements on chalcogenide films and glasses, this method's mean error, and its root-mean-square error in a change, were: density 3% low and 4% (32 cases, and 1 with no value); Young's modulus 14% low and 20% (32 cases); index 7% high and 11% (18 cases); dielectric constant κ 4% high and 24% (8 cases, and 2 with no value); Tauc gap 22% low and 29% (27 cases). Over amorphous materials of all sorts, they were 1% high and 2% for 50 bond lengths, and 1% high and 13% for 53 coordination numbers. Between like materials the Tauc gap did no better than predicting no change. There were too few cases to judge dielectric constant κ. No formation energy or thermal conductivity was compared.", "properties": {"density": {"bar": "met", "least_change_taken_as_resolved": "10%"}, "Young's modulus": {"bar": "missed, with an error in a change of 20%, against a bar of 13% and 44% for predicting no change", "least_change_taken_as_resolved": "22%"}, "refractive index": {"bar": "missed, with an error in a change of 11%, against a bar of 3.5% and 22% for predicting no change", "least_change_taken_as_resolved": "13%"}, "mean bond length": {"bar": "missed, with an error in a change of 2.7% among films, against a bar of 2% and 22% for predicting no change", "least_change_taken_as_resolved": "4%"}, "mean coordination number": {"bar": "missed, with an error in a change of 13% (15% among films), against a bar of 10% and 69% for predicting no change", "least_change_taken_as_resolved": "17%"}}, "failed": {"Tauc gap, between like materials": "an error in a change of 29%, against a bar of 9% and 24% for predicting no change"}}, "atoms_in_the_cell": {"Sb": 50, "Se": 52}, "density_g_per_cm3": 5.433, "youngs_modulus_gpa": 21.544, "mean_coordination": 2.608, "mean_bond_length_angstrom": 2.695, "formation_energy_ev_per_atom": -0.143, "static_dielectric_constant": 28.357, "refractive_index": 3.74, "tauc_gap_ev": 0.962, "bulk_modulus_gpa": 17.37, "shear_modulus_gpa": 8.329, "electronic_dielectric_constant": 12.59, "hse06_gap_between_levels_at_gamma_ev": 1.067, "failures": [], "structure_from_the_learned_potential": {"cubic_cell_side_angstrom": 14.278, "positions_angstrom": {"Sb": [[5.673, 12.056, 1.711], [7.852, 13.813, 12.773], [10.037, 4.121, 9.005], [6.123, 2.464, 8.442], [10.532, 8.858, 7.06], [3.216, 1.245, 3.005], [2.864, 11.438, 1.084], [4.001, 13.042, 8.953], [2.009, 5.661, 4.473], [13.864, 0.726, 13.19], [6.399, 12.266, 7.593], [6.413, 11.381, 13.29], [4.986, 12.012, 5.099], [5.493, 6.75, 9.774], [3.581, 1.116, 12.267], [3.548, 2.875, 7.062], [8.231, 9.769, 10.101], [5.147, 9.163, 4.592], [7.076, 2.091, 2.185], [12.417, 2.403, 0.783], [10.857, 12.935, 5.862], [1.322, 3.807, 0.539], [10.005, 6.177, 11.018], [13.702, 6.6, 11.877], [8.63, 13.268, 2.35], [0.36, 0.412, 8.554], [14.266, 4.999, 8.305], [1.479, 7.789, 0.337], [3.38, 7.201, 2.448], [5.655, 3.766, 4.131], [12.901, 11.182, 10.077], [10.584, 12.977, 13.26], [12.765, 7.484, 4.216], [9.741, 0.221, 9.242], [12.496, 9.604, 14.006], [4.593, 10.745, 10.625], [7.953, 5.984, 0.734], [12.638, 3.108, 9.776], [8.922, 9.75, 3.631], [9.199, 5.862, 4.543], [12.476, 3.558, 4.901], [2.527, 4.056, 9.468], [5.437, 6.967, 14.074], [2.269, 9.239, 9.705], [8.971, 1.917, 4.958], [13.866, 13.247, 2.867], [8.501, 9.465, 13.946], [0.245, 10.779, 5.859], [3.386, 8.445, 7.1], [4.86, 4.207, 13.29]], "Se": [[12.587, 4.143, 12.153], [3.177, 7.159, 10.949], [5.774, 9.592, 8.456], [11.35, 10.489, 4.938], [1.055, 7.504, 6.082], [11.818, 5.843, 6.153], [0.301, 3.19, 6.438], [7.395, 0.51, 7.175], [13.755, 12.795, 0.297], [1.503, 1.817, 10.589], [5.917, 4.374, 10.878], [2.517, 0.43, 7.007], [13.813, 1.583, 2.903], [10.876, 14.088, 3.511], [6.946, 6.155, 3.134], [14.216, 9.754, 11.975], [7.962, 12.103, 4.66], [1.829, 1.249, 0.194], [9.841, 10.96, 8.37], [10.0, 11.257, 1.388], [9.908, 3.649, 3.141], [0.835, 12.547, 9.989], [8.877, 2.297, 10.503], [10.171, 9.964, 11.99], [14.055, 5.552, 3.014], [11.056, 1.952, 6.53], [7.515, 3.901, 6.061], [3.501, 4.295, 1.87], [5.032, 0.78, 1.056], [3.263, 9.47, 13.682], [14.271, 9.433, 1.726], [12.102, 7.213, 9.922], [10.61, 7.3, 2.704], [8.057, 12.848, 10.358], [13.523, 13.243, 6.187], [2.676, 11.282, 6.767], [2.847, 9.706, 3.361], [3.293, 12.871, 12.628], [5.358, 0.64, 10.231], [7.066, 7.716, 12.17], [4.351, 5.882, 7.499], [5.165, 1.056, 4.717], [12.133, 7.025, 13.889], [8.145, 8.438, 5.858], [6.42, 9.517, 2.224], [2.197, 13.165, 3.529], [8.741, 7.379, 9.015], [2.245, 4.75, 12.665], [10.29, 0.974, 0.377], [11.682, 14.028, 11.049], [7.636, 3.471, 0.011], [13.539, 9.562, 7.964]]}}, "structure_relaxed_by_dft": {"cubic_cell_side_angstrom": 14.606, "positions_angstrom": {"Sb": [[5.852, 12.369, 1.632], [8.166, 13.988, 13.041], [10.28, 4.164, 9.25], [6.074, 2.475, 8.793], [10.633, 8.867, 7.345], [3.159, 1.358, 3.053], [3.044, 12.091, 0.626], [4.117, 13.357, 9.261], [2.074, 5.811, 4.415], [14.183, 0.776, 13.477], [6.457, 12.711, 7.691], [6.697, 11.602, 13.596], [4.599, 12.477, 5.495], [5.71, 6.823, 10.028], [3.669, 1.324, 12.562], [3.513, 2.825, 7.316], [8.374, 9.928, 10.313], [5.211, 9.723, 4.742], [7.146, 2.119, 2.206], [12.599, 2.308, 0.806], [10.392, 12.919, 5.928], [1.29, 4.019, 0.519], [10.38, 6.312, 11.216], [14.072, 6.809, 12.054], [9.073, 13.458, 2.323], [0.29, 0.289, 8.525], [14.582, 4.969, 8.566], [1.708, 8.217, 0.318], [3.461, 7.593, 2.588], [5.719, 3.778, 4.179], [13.337, 11.354, 10.165], [10.903, 13.085, 13.484], [13.082, 7.61, 4.485], [9.926, 0.256, 9.564], [12.906, 9.889, 14.208], [4.769, 10.811, 10.558], [8.14, 6.032, 0.752], [12.89, 3.172, 10.061], [9.304, 9.803, 3.729], [9.377, 5.879, 4.643], [12.714, 3.704, 5.086], [2.487, 3.927, 9.786], [5.659, 7.184, 14.418], [2.443, 9.252, 9.828], [9.143, 2.018, 5.062], [14.223, 13.585, 2.811], [8.715, 9.61, 14.287], [0.328, 11.232, 6.103], [3.524, 8.286, 7.233], [4.879, 4.457, 13.655]], "Se": [[12.92, 4.382, 12.369], [3.456, 7.324, 11.228], [6.142, 9.759, 8.549], [11.504, 10.673, 5.138], [1.196, 7.435, 6.316], [12.134, 5.981, 6.365], [0.176, 3.237, 6.629], [7.382, 0.627, 7.393], [14.208, 13.17, 0.211], [1.631, 1.652, 10.836], [5.969, 4.474, 11.221], [2.41, 0.47, 7.005], [13.992, 1.564, 2.896], [11.025, 14.384, 3.83], [7.255, 6.398, 3.157], [14.591, 10.016, 12.145], [8.158, 12.254, 4.649], [1.794, 1.434, 0.145], [10.024, 11.059, 8.593], [10.37, 11.373, 1.488], [10.026, 3.669, 3.183], [0.829, 12.858, 10.154], [9.158, 2.367, 10.854], [10.378, 10.133, 12.353], [14.356, 5.775, 3.146], [11.202, 2.163, 6.663], [7.564, 4.002, 6.072], [3.441, 4.496, 1.827], [4.972, 0.98, 1.131], [3.469, 9.894, 13.909], [0.169, 9.889, 1.543], [12.434, 7.449, 10.116], [10.956, 7.506, 2.919], [8.269, 13.135, 10.593], [13.701, 13.483, 6.534], [2.768, 11.474, 7.168], [2.887, 9.931, 3.601], [3.684, 13.321, 12.866], [5.565, 0.629, 10.641], [7.314, 7.884, 12.5], [4.549, 5.93, 7.786], [5.136, 1.215, 4.8], [12.667, 7.286, 14.18], [8.413, 8.514, 5.994], [6.461, 9.905, 2.38], [2.181, 13.541, 3.439], [8.976, 7.52, 9.263], [2.244, 4.974, 12.97], [10.562, 0.756, 0.43], [11.864, 14.266, 11.339], [7.636, 3.513, 0.05], [14.036, 9.786, 8.062]]}}, "run_times": ["melt and quench on a learned NEP in LAMMPS, and an anneal on PET-MAD-S 1.6, 6 runs (98 to 102 atoms): 816 to 1,437 s each on 4 vCPUs (AMD EPYC, Intel Xeon).", "r²SCAN+rVV10 relaxation in VASP, 5 runs (98 to 102 atoms): 618 to 939 s each on 16 vCPUs (AMD EPYC, Intel Xeon).", "r²SCAN response to a field in VASP, with no result: 8,096 s on 16 vCPUs (AMD EPYC).", "r²SCAN+rVV10 elastic constants in VASP, 5 runs (98 to 102 atoms): 664 to 1,515 s each on 16 vCPUs (AMD EPYC, Intel Xeon).", "HSE06 levels in VASP, 3 runs (98 to 102 atoms): 207 to 271 s each on 16 vCPUs (AMD EPYC, Intel Xeon).", "r²SCAN optical spectrum in VASP, 3 runs (98 to 102 atoms): 492 to 511 s each on 16 vCPUs (AMD EPYC, Intel Xeon).", "r²SCAN response to a field in VASP, 2 runs (98 to 102 atoms): 1,312 to 2,445 s each on 16 vCPUs (AMD EPYC, Intel Xeon).", "r²SCAN+rVV10 force constants in VASP, 2 runs (98 to 102 atoms): 411 to 1,141 s each on 16 vCPUs (AMD EPYC, Intel Xeon)."]}